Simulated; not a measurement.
{"formula": "K2W(O2)4", "space_group": "R-3c", "property": "electric field gradients and quadrupole couplings", "method": {"name": "r²SCAN", "program": "dft", "known_error": "In our tests on 74 crystals, 83 quadrupole couplings of various elements lay typically 10% from the measured ones, and within 25% four times in five, though small ones can be far off."}, "notes": ["The gradients are for atoms at rest. Vzz is the tensor's principal value of largest size. A coupling is the size of eQVzz/h, for the isotope's tabulated quadrupole moment Q (Stone, IAEA, INDC(NDS)-0833, 2021). A site's number counts its element's sites in the structure's order.", "Spin–orbit coupling is left out, which can move the gradients at and beside W. In our tests it moved some heavy elements' by next to nothing, and Bi's in Bi₂Se₃ by over half.", "We haven't compared a gradient at W with measurement, so the known error doesn't cover it.", "The remaining notes are on the crystal's structure and ground state.", "The gap in r²SCAN is typically 20 to 30% too narrow, by our tests."], "caution": "Some of these results are doubtful; see the notes after them.", "structure": {"cell": {"a": 11.588, "c": 25.393}, "sites": [["K", "6b", 0, 0, 0], ["K", "12c", 0, 0, 0.1665], ["K", "18e", 0.3527, 0, 0.25], ["W", "18e", 0.6817, 0, 0.25], ["O", "36f", 0.0189, 0.1824, 0.4072], ["O", "36f", 0.0354, 0.2523, 0.8156], ["O", "36f", 0.0575, 0.2359, 0.0452], ["O", "36f", 0.0884, 0.514, 0.3756]], "relaxed_in": "r²SCAN", "starting_structure": "a measured one from the Crystallography Open Database"}, "values": {"sites": {"K1": {"Vzz_1e21_V_per_m2": 2.3, "asymmetry": 0.0, "Vzz_axis": "along c", "isotope": "39K", "quadrupole_coupling_size_MHz": 3.36, "highest_NQR_line_MHz": 1.68}, "K2": {"Vzz_1e21_V_per_m2": 1.59, "asymmetry": 0.0, "Vzz_axis": "along c", "isotope": "39K", "quadrupole_coupling_size_MHz": 2.31, "highest_NQR_line_MHz": 1.16}, "K3": {"Vzz_1e21_V_per_m2": -1.04, "asymmetry": 0.89, "Vzz_axis": "at 73° to its shortest bond (to O)", "isotope": "39K", "quadrupole_coupling_size_MHz": 1.51, "highest_NQR_line_MHz": 0.849}, "W": {"Vzz_1e21_V_per_m2": -16.4, "asymmetry": 0.08}, "O1": {"Vzz_1e21_V_per_m2": 26.9, "asymmetry": 0.63, "isotope": "17O", "quadrupole_coupling_size_MHz": 16.7, "highest_NQR_line_MHz": 4.69}, "O2": {"Vzz_1e21_V_per_m2": 27.6, "asymmetry": 0.62, "isotope": "17O", "quadrupole_coupling_size_MHz": 17.1, "highest_NQR_line_MHz": 4.81}, "O3": {"Vzz_1e21_V_per_m2": 28.3, "asymmetry": 0.42, "isotope": "17O", "quadrupole_coupling_size_MHz": 17.5, "highest_NQR_line_MHz": 5.1}, "O4": {"Vzz_1e21_V_per_m2": 28.0, "asymmetry": 0.43, "isotope": "17O", "quadrupole_coupling_size_MHz": 17.3, "highest_NQR_line_MHz": 5.03}}}, "ground_state": {"method": "r²SCAN", "program": "dft", "energy_above_hull_meV_per_atom": 280, "magnetic_order": "none"}, "notes_on_the_results": {"notes": ["Where the asymmetry is near 1, Vzz's sign and axis say little."]}, "run_times": {"this_property": ["r²SCAN single point with electric field gradients (66 atoms, 50 k-points): 25 s on 16 vCPUs (Intel Xeon)."]}}